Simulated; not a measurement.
{"formula": "TaMn2Pt8", "space_group": "C2/m", "property": "orbital make-up of the electronic states", "method": {"name": "r²SCAN, with Löwdin's projections of the states", "program": "our DFT code", "known_error": "In our tests on 61 crystals, our DFT code and VASP agreed within 0.05 eV on a centre and 1 point on a share nine times in ten, but another choice of orbitals often changes a share by 10 to 60% of itself, and typically moves a centre by 0.1 eV, or by 0.3 for an early metal's d and 0.7 for a metal's p."}, "notes": ["Our DFT code projects the states on free atoms' orbitals, made orthogonal by Löwdin's method, and our own script averages over energy, so counts and shares are approximate.", "A shell's centre is the mean energy of the middle 80% of its filled states, over all its element's atoms, and its marks are the means around their 10% and 90% points. Its count includes its share of the bonds, so a formally empty shell has one too.", "Energies are from the Fermi level, and states are counted down to −12 eV, or −17 for Ta 5d. A shell may have gaps between its marks, so its centre is a mean and needn't be a level. Weight in a distant band can pull a mark far out, and the centre too.", "Densities of states are of both spins, and are converged to about 5%, except beside narrow peaks and in dips. Those at the Fermi level are averaged over about 0.1 eV, so beside a steep edge they take in its tail.", "The rest of the states lies in shells that aren't named, such as most elements' outer s, or in no orbital, as between the atoms. Most metals' empty p shells aren't projected on, so their neighbours' counts and shares take in part of that weight.", "These states are calculated without spin–orbit coupling, which would split Pt 5d and Ta 5d.", "The remaining notes are on the crystal's structure and ground state.", "r²SCAN can give a metal moments that are too large, or that the real one lacks, and can choose the wrong order."], "structure": {"cell": {"a": 14.098, "b": 3.965, "c": 6.258, "beta": 106.39}, "sites": [["Ta", "2a", 0, 0, 0], ["Mn", "4i", 0.2765, 0, 0.3614], ["Pt", "4i", 0.0954, 0, 0.4479], ["Pt", "4i", 0.1819, 0, 0.9187], ["Pt", "4i", 0.3634, 0, 0.8168], ["Pt", "4i", 0.4537, 0, 0.2743]], "relaxed_in": "r²SCAN", "starting_structure": "a calculated one from the Alexandria database"}, "values": {"filled_shells": {"Ta 5d": {"electrons_per_atom": 3.8, "centre_eV": -3.82, "lower_mark_eV": -6.5, "upper_mark_eV": -0.8}, "Mn 3d": {"electrons_per_atom": 5.5, "centre_eV": -3.1, "lower_mark_eV": -5.2, "upper_mark_eV": -1.2}, "Pt 5d": {"electrons_per_atom": 9.0, "centre_eV": -3.58, "lower_mark_eV": -6.1, "upper_mark_eV": -1.0}}, "states_at_the_fermi_level_per_eV_per_atom": 0.71, "mean_states_per_eV_per_atom_in_ranges_from_the_fermi_level": {"−1.5 to 0 eV": 0.89, "−0.3 to 0 eV": 0.76, "0 to 0.3 eV": 0.59, "0 to 1.5 eV": 0.46}, "shares_at_the_fermi_level_percent": {"Pt 5d": 65, "Ta 5d": 10, "Mn 3d": 8, "the rest": 17}, "states_at_the_fermi_level_per_eV_per_atom_of_its_element": {"Ta 5d": 0.75, "Mn 3d": 0.31, "Pt 5d": 0.64}}, "ground_state": {"method": "r²SCAN", "program": "our DFT code", "energy_above_hull_meV_per_atom": 90, "magnetic_order": "antiferromagnetic"}, "notes_on_the_results": {"notes": ["Within 1.5 eV of the Fermi level the density of states, per eV and atom and averaged over about 0.1 eV, is highest (1.26) at the lower end of that range. Within 1.5 eV of the Fermi level it is lowest (0.31) at +1.15 eV."]}, "run_times": {"this_property": ["Our DFT code, r²SCAN single point with density of states (22 atoms, 9×9×9 k-mesh, 17×17×17 k-mesh for the density of states, spin-polarised): 28 min on 16 vCPUs (Intel Xeon)."]}}